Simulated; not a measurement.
{"material": "amorphous Ge₄₃Te₅₇", "family": "selector and phase-change alloys", "design": {"base": "Te", "second": "Ge", "second_percent": 43, "third": null, "third_percent": 0, "fourth": null, "fourth_percent": 0}, "nominal_atomic_percent": {"Ge": 43.0, "Te": 57.0}, "method": "One cell of this glass, which learned potentials quenched from the melt and DFT then relaxed. One cell's values scatter about the glass's. The melts were cooled under a load, which was chosen to bring six trial glasses near their measured densities. So fast a quench leaves more disorder than a real glass has, and the composition may really crystallise or unmix. VASP then calculated the cells in r²SCAN+rVV10 at one k-point, without spin. A cell counts as relaxed if no force is over 0.15 eV/Å. A learned potential proposes how the ions follow a strain or a field, and directions in which it slides are pinned. That can leave one cell's modulus a fifth too high. The moduli are Voigt's averages, an upper bound. Neighbours are counted within 0.4 Å of the sum of their covalent radii but not across four-membered rings, and their means are over the atoms. The mean bond length averages each kind of bond's median. The formation energy is from the elements' crystals and molecules, whose runs had their own cutoff and k-meshes, with no correction. The electrons' responses are plain r²SCAN's. The spectrum is of independent electrons on a finer mesh, with the empty bands raised by HSE06's shift. Tauc's line is fitted where α is 100,000 to 400,000 per cm. The index is at 1550 nm, from that spectrum alone. The index leaves out the defects' absorption, below the Tauc gap or under 0.25 eV in r²SCAN. A nearly gapless cell's index can be a fifth from the others'.", "check_against_measurements": {"summary": "Against measurements on chalcogenide films and glasses, this method's mean error, and its root-mean-square error in a change, were: density 3% low and 4% (32 cases, and 1 with no value); Young's modulus 14% low and 20% (32 cases); index 7% high and 11% (18 cases); dielectric constant κ 4% high and 24% (8 cases, and 2 with no value); Tauc gap 22% low and 29% (27 cases). Over amorphous materials of all sorts, they were 1% high and 2% for 50 bond lengths, and 1% high and 13% for 53 coordination numbers. Between like materials the Tauc gap did no better than predicting no change. There were too few cases to judge dielectric constant κ. No formation energy or thermal conductivity was compared.", "properties": {"density": {"bar": "met", "least_change_taken_as_resolved": "10%"}, "Young's modulus": {"bar": "missed, with an error in a change of 20%, against a bar of 13% and 44% for predicting no change", "least_change_taken_as_resolved": "22%"}, "refractive index": {"bar": "missed, with an error in a change of 11%, against a bar of 3.5% and 22% for predicting no change", "least_change_taken_as_resolved": "13%"}, "mean bond length": {"bar": "missed, with an error in a change of 2.7% among films, against a bar of 2% and 22% for predicting no change", "least_change_taken_as_resolved": "4%"}, "mean coordination number": {"bar": "missed, with an error in a change of 13% (15% among films), against a bar of 10% and 69% for predicting no change", "least_change_taken_as_resolved": "17%"}}, "failed": {"Tauc gap, between like materials": "an error in a change of 29%, against a bar of 9% and 24% for predicting no change"}}, "atoms_in_the_cell": {"Ge": 43, "Te": 57}, "density_g_per_cm3": 5.42, "youngs_modulus_gpa": 25.444, "mean_coordination": 2.96, "mean_bond_length_angstrom": 2.706, "formation_energy_ev_per_atom": 0.062, "refractive_index": 4.793, "tauc_gap_ev": 0.448, "bulk_modulus_gpa": 19.655, "shear_modulus_gpa": 9.906, "hse06_gap_between_levels_at_gamma_ev": 0.593, "failures": ["It gave no response to a field. Its ε∞ was very uneven or far too large, as a level in the gap can make it, and is left out."], "structure_from_the_learned_potential": {"cubic_cell_side_angstrom": 14.535, "positions_angstrom": {"Ge": [[5.233, 7.466, 13.785], [5.539, 13.273, 8.529], [4.409, 8.104, 2.692], [2.184, 6.273, 5.688], [7.817, 6.6, 11.787], [4.249, 11.611, 11.663], [9.093, 4.09, 2.769], [10.064, 4.038, 12.962], [7.624, 1.454, 13.987], [0.636, 3.598, 3.261], [14.267, 10.945, 0.531], [10.729, 5.921, 3.696], [7.723, 10.441, 10.393], [9.655, 3.351, 7.832], [9.356, 14.162, 2.158], [11.7, 10.525, 11.232], [11.853, 11.628, 0.083], [3.769, 9.44, 8.019], [10.534, 9.449, 7.904], [1.04, 10.628, 12.911], [13.239, 12.507, 5.864], [5.576, 11.5, 4.637], [2.457, 7.619, 11.718], [8.211, 7.323, 1.691], [4.595, 2.919, 0.656], [6.566, 0.823, 5.705], [11.614, 7.139, 13.91], [7.271, 0.028, 3.44], [8.877, 10.75, 6.472], [2.113, 9.973, 6.117], [3.141, 1.873, 6.783], [7.798, 4.622, 8.826], [13.437, 3.05, 12.975], [1.242, 2.513, 1.113], [4.008, 5.734, 8.545], [2.724, 3.04, 11.867], [13.322, 2.695, 9.607], [12.415, 2.641, 5.67], [0.593, 6.985, 0.947], [7.755, 14.309, 7.61], [7.714, 7.5, 5.772], [13.036, 13.267, 3.476], [5.594, 3.84, 8.065]], "Te": [[10.357, 6.859, 6.152], [7.586, 3.925, 11.317], [1.843, 4.379, 7.547], [12.748, 1.338, 3.142], [0.275, 8.074, 5.745], [5.063, 1.211, 13.185], [11.604, 1.957, 11.456], [2.234, 4.439, 14.212], [5.665, 12.886, 2.316], [9.502, 13.258, 5.887], [13.611, 12.271, 11.698], [5.301, 3.176, 5.487], [10.4, 9.752, 13.396], [4.603, 1.733, 9.221], [7.107, 5.921, 3.634], [1.823, 7.759, 9.083], [14.093, 7.725, 13.079], [8.223, 13.251, 14.509], [2.878, 8.474, 0.44], [0.228, 4.342, 11.079], [7.989, 9.77, 4.216], [10.867, 11.972, 2.617], [12.148, 10.159, 5.819], [9.516, 2.667, 5.324], [13.209, 5.066, 4.351], [6.573, 10.733, 7.878], [10.788, 13.551, 13.202], [10.588, 1.756, 1.294], [4.41, 13.827, 5.926], [4.081, 5.353, 11.352], [0.599, 12.942, 1.971], [4.538, 7.318, 6.184], [6.485, 9.214, 0.959], [6.921, 2.193, 2.04], [12.374, 4.502, 0.297], [12.066, 4.423, 8.113], [0.681, 1.661, 5.019], [4.878, 9.014, 11.518], [1.242, 12.501, 6.266], [3.247, 10.402, 3.713], [7.49, 7.169, 9.092], [2.956, 12.058, 9.443], [2.909, 12.561, 13.622], [2.723, 5.211, 3.385], [8.155, 5.165, 0.208], [3.192, 1.239, 2.196], [9.173, 1.195, 9.253], [12.164, 14.324, 7.416], [6.594, 12.748, 11.344], [10.711, 8.141, 2.185], [12.655, 8.495, 9.861], [0.09, 0.662, 8.665], [0.364, 10.167, 9.452], [10.566, 6.277, 11.514], [13.983, 9.134, 2.345], [14.495, 0.957, 14.028], [10.068, 11.733, 9.566]]}}, "structure_relaxed_by_dft": {"cubic_cell_side_angstrom": 14.713, "positions_angstrom": {"Ge": [[5.012, 7.563, 13.985], [5.593, 13.392, 8.631], [4.406, 8.318, 2.692], [2.36, 6.324, 5.665], [7.707, 6.683, 12.002], [4.178, 11.772, 11.758], [9.127, 3.671, 2.13], [10.08, 4.187, 13.08], [7.687, 1.47, 14.132], [0.687, 3.588, 3.363], [14.418, 11.144, 0.568], [10.158, 5.335, 4.042], [7.784, 10.569, 10.514], [9.843, 3.559, 7.94], [9.546, 14.353, 2.001], [11.863, 10.706, 11.389], [12.041, 11.838, 0.108], [3.839, 9.36, 7.952], [10.726, 9.532, 8.134], [1.028, 10.783, 13.145], [13.446, 12.581, 6.051], [5.793, 11.552, 4.9], [2.372, 7.605, 11.665], [8.176, 7.231, 1.681], [4.684, 2.986, 0.55], [6.698, 0.887, 5.827], [11.797, 7.322, 14.122], [7.755, 14.645, 3.713], [8.997, 10.831, 6.641], [2.244, 10.04, 6.003], [3.124, 2.022, 6.842], [7.894, 4.723, 8.942], [13.538, 3.241, 13.18], [1.328, 2.507, 1.19], [4.235, 5.948, 8.727], [2.634, 3.118, 12.064], [13.424, 2.933, 9.705], [12.714, 2.77, 5.771], [0.503, 7.147, 1.091], [7.85, 14.547, 7.768], [8.006, 7.558, 6.018], [13.197, 13.366, 3.628], [5.645, 3.888, 8.227]], "Te": [[10.678, 7.066, 6.249], [7.682, 3.996, 11.441], [2.013, 4.561, 7.669], [12.924, 1.279, 3.345], [0.445, 8.092, 5.54], [5.182, 1.324, 13.165], [11.734, 2.171, 11.591], [2.267, 4.479, 14.445], [6.215, 12.889, 2.59], [9.41, 13.383, 5.917], [13.778, 12.448, 11.831], [5.388, 3.227, 5.655], [10.613, 9.942, 13.598], [4.496, 1.752, 9.248], [7.34, 5.95, 3.852], [1.699, 7.871, 9.032], [14.294, 7.794, 13.313], [8.399, 13.43, 14.504], [2.751, 8.681, 0.502], [0.21, 4.49, 11.263], [8.21, 9.691, 4.363], [11.004, 12.15, 2.61], [12.332, 10.26, 6.021], [9.704, 2.906, 5.418], [13.356, 4.983, 4.19], [6.625, 10.859, 7.986], [11.025, 13.723, 13.293], [10.807, 1.779, 1.069], [4.612, 13.974, 5.963], [4.072, 5.378, 11.46], [0.537, 13.152, 2.014], [4.678, 7.435, 6.112], [6.503, 9.206, 0.976], [6.98, 2.007, 2.097], [12.439, 4.709, 0.327], [12.213, 4.749, 8.187], [0.711, 1.51, 4.993], [4.743, 9.11, 11.692], [1.302, 12.557, 6.262], [3.459, 10.723, 3.685], [7.6, 7.29, 9.294], [2.931, 12.258, 9.494], [2.888, 12.754, 13.741], [2.889, 5.037, 3.48], [7.93, 5.109, 0.093], [3.337, 1.154, 2.085], [9.405, 1.316, 9.266], [12.437, 14.453, 7.625], [6.576, 12.851, 11.482], [10.655, 8.021, 1.941], [12.84, 8.694, 10.044], [0.015, 0.766, 8.929], [0.515, 10.36, 9.703], [10.494, 6.554, 11.838], [13.966, 9.333, 2.357], [14.617, 1.118, 14.227], [10.133, 11.882, 9.756]]}}, "run_times": ["melt and quench on a learned NEP in LAMMPS, and an anneal on PET-MAD-S 1.6, 6 runs (100 atoms): 816 to 1,167 s each on 4 vCPUs (Intel Xeon).", "r²SCAN+rVV10 relaxation in VASP, 4 runs (100 atoms): 527 to 2,730 s each on 16 vCPUs (AMD EPYC, Intel Xeon).", "r²SCAN response to a field in VASP, with no result: 60 s on 16 vCPUs (Intel Xeon).", "r²SCAN+rVV10 elastic constants in VASP, 4 runs (100 atoms): 691 to 1,778 s each on 16 vCPUs (AMD EPYC, Intel Xeon).", "HSE06 levels in VASP, 3 runs (100 atoms): 201 to 229 s each on 16 vCPUs (AMD EPYC, Intel Xeon).", "r²SCAN optical spectrum in VASP, 3 runs (100 atoms): 415 to 904 s each on 16 vCPUs (AMD EPYC).", "r²SCAN response to a field in VASP, 2 runs (100 atoms): 3,128 to 3,292 s each on 16 vCPUs (AMD EPYC).", "r²SCAN+rVV10 force constants in VASP, 2 runs (100 atoms): 483 to 620 s each on 16 vCPUs (AMD EPYC)."]}